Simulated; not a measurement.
{"material": "amorphous SiO₂/largely crystalline HfO₂ with an oxide layer of 75% Mg and 25% Y", "family": "dipole layers between amorphous silica and largely crystalline hafnia", "design": {"dopant": "Mg", "codopant": "Y", "share": 25}, "added_cations_1e14_per_cm2": {"Mg": 5.44, "Y": 1.81}, "method": "Learned potentials made this structure. NEP89 quenched the two films, and PET-MAD relaxed them, and then, with every mass set to 25 u, melted the middle of the stack at 5000 K, held it at 3200 K for 4.5 ps, cooled it to 1400 K in 9 ps and then to 100 K, and relaxed it. r²SCAN at 500 eV (PAW, Γ point, dipole correction) then relaxed it for up to 12 steps, towards 0.12 eV/Å. Atoms tagged 0 stayed where the potentials put them, and those tagged 2 moved as one body. The undoped stacks' and crystalline oxides' values were calculated beforehand in the DFT code, with the same PAW files. A threshold shift is the vacuum step of a blank, which is the same stack with a layer of HfO₂, less this stack's.", "check_against_measurements": "This method missed its check: for six elements, differences between mean shifts were 0.32 V off, where 0.25 was allowed and predicting no change gives 0.44. That supports a large change's direction, and not its size. The other quantities are unchecked. Measured with Y alone, in other stacks: −0.14 V for 0.1 nm of its oxide, and −0.22 V for 0.7 nm (Zheng et al., IEEE Transactions on Electron Devices, 2022).", "limits": "There is no silicon channel, gate metal or fixed charge, and the layer was put at the interface by hand. The potentials have no explicit long-range electrostatics. PET-MAD's energies favour large dipoles more than r²SCAN's do, so it probably exaggerates differences between layers. The slab's free faces can set its gap. The melt's height is fixed by an assumed volume for each oxide, which the added thickness mostly repeats.", "note": "This is one small glass. Its step scatters from glass to glass by 0.6 to 1.2 V, depending on the layer, so only the mean of many is a prediction. A state's shares are as the DFT code divides it among the atoms, and another division would give other shares.", "zero_of_the_shifts": "The blank only adds HfO₂ to HfO₂, which should shift nothing, yet its vacuum step lies 0.26 ± 0.05 V from that of the stack with no layer, for an unknown cause. So the zero of these shifts is unsure by about that much, and those from the blank were mostly more negative than the measured ones.", "threshold_shift_of_all_cells_V": {"mean": -0.3, "standard_error": 0.068, "cells": 128, "mean_from_the_stack_with_no_layer": -0.035}, "r2SCAN": {"vacuum_step_hafnia_less_silica_eV": -0.809, "slab_gap_eV": 4.476, "highest_filled_state_shares": {"O": 0.95, "Si": 0.0, "Hf": 0.05, "Y": 0.0, "Mg": 0.0}, "lowest_empty_state_shares": {"O": 0.39, "Si": 0.0, "Hf": 0.61, "Y": 0.0, "Mg": 0.0}, "threshold_shift_V": -0.775, "largest_force_left_eV_per_angstrom": 0.12, "dopants": {"Mg": {"effective_coordination_number": 4.46, "oxygen_bond_angstrom": 2.032, "share_of_its_oxygens_on_Si": 0.45, "share_of_its_oxygens_on_Hf": 0.64}, "Y": {"effective_coordination_number": 5.76, "oxygen_bond_angstrom": 2.263, "share_of_its_oxygens_on_Si": 0.42, "share_of_its_oxygens_on_Hf": 0.67}}, "Si_O_Si_bridges": 41, "oxygens_on_one_Si": 14, "O_O_bonds": 0}, "structure_from_the_learned_potentials": {"cell_angstrom": [10.5, 10.5, 28.0], "elements": "O O Si O O O O Si O O O Si O O O Si O Si Si O O O O O O O Si O Si Si O O O Si O O Si O Si O Si O O O O Si O O Si O Si O O O O Si O O Si O O Si Si O O Si Si O Si Si O O O Hf O Hf O Hf Hf Hf Hf Hf O O O O O Hf O O O O O O O Hf O Hf O Hf O Hf O O Hf O Hf O Hf O O O Hf O O O O Hf O O O O O Hf O Hf Hf O O O Hf O Hf O O O O Hf O Hf O O O O O Y O O Y O Mg Mg O Mg O Mg O Mg Mg O O", "tags": "01110110011110011111010011011001010100000110011000001100011110110000110111122212122222121112121122212221112212111122212212121121121111112222212111111111111111111", "positions_angstrom": [[8.967, 6.445, 8.284], [9.794, 10.488, 13.199], [1.608, 3.086, 13.996], [5.057, 6.719, 9.857], [9.405, 0.626, 8.17], [1.949, 4.671, 13.681], [9.195, 5.026, 10.395], [9.169, 3.607, 6.415], [5.308, 5.463, 5.456], [5.614, 2.61, 13.485], [7.515, 1.216, 12.964], [6.808, 8.5, 11.248], [3.242, 7.484, 11.587], [7.286, 8.563, 8.048], [1.901, 3.538, 7.697], [0.735, 2.206, 11.152], [8.631, 0.3, 10.746], [2.021, 4.307, 9.088], [9.746, 10.496, 9.611], [2.666, 9.388, 9.773], [4.008, 9.13, 7.537], [3.582, 4.737, 9.266], [6.119, 5.39, 7.889], [0.86, 5.498, 8.957], [1.422, 2.194, 12.629], [4.523, 0.268, 11.82], [3.455, 10.267, 8.532], [7.491, 3.818, 12.054], [2.114, 8.641, 11.162], [6.698, 5.622, 6.337], [3.082, 10.198, 5.375], [0.542, 0.799, 10.298], [2.336, 0.606, 7.708], [8.477, 0.026, 12.324], [7.866, 4.524, 5.99], [9.759, 2.786, 11.481], [9.377, 0.523, 6.543], [7.292, 7.122, 5.981], [1.704, 3.716, 6.094], [3.676, 7.601, 5.241], [1.979, 0.696, 6.113], [0.755, 7.811, 11.562], [5.66, 7.699, 12.103], [3.804, 6.419, 7.421], [4.608, 0.813, 9.055], [5.943, 5.539, 15.645], [6.236, 9.677, 10.302], [8.884, 2.026, 6.091], [8.414, 7.812, 8.958], [9.402, 3.874, 8.0], [4.685, 5.792, 8.612], [0.396, 0.261, 5.966], [1.587, 3.293, 10.28], [3.025, 2.574, 14.639], [2.661, 4.949, 5.531], [9.754, 5.168, 8.905], [0.123, 4.007, 5.733], [0.478, 2.758, 15.145], [6.638, 2.479, 12.249], [4.527, 5.184, 12.072], [7.71, 7.493, 10.381], [7.172, 8.71, 6.414], [9.026, 4.211, 11.774], [6.2, 1.933, 10.791], [8.358, 9.813, 6.045], [4.127, 9.036, 5.92], [3.829, 6.07, 5.838], [2.122, 2.226, 5.538], [4.604, 6.585, 11.419], [5.354, 0.553, 10.514], [5.762, 9.239, 5.748], [9.66, 8.88, 9.289], [0.349, 7.003, 18.446], [3.436, 1.276, 16.145], [7.438, 1.682, 18.634], [4.019, 9.569, 21.224], [0.518, 5.688, 22.704], [2.266, 1.733, 22.328], [4.001, 8.345, 16.748], [7.514, 4.325, 21.234], [5.666, 5.778, 18.626], [2.267, 6.985, 22.332], [9.257, 5.735, 20.753], [7.519, 8.133, 22.759], [9.255, 0.484, 20.741], [0.517, 8.131, 22.755], [4.084, 7.095, 18.443], [0.517, 4.322, 21.23], [7.504, 7.032, 18.617], [9.294, 9.521, 17.147], [7.5, 9.673, 19.012], [5.77, 8.455, 20.943], [4.071, 10.062, 19.173], [2.266, 5.734, 20.749], [0.577, 4.436, 19.052], [0.322, 8.055, 16.415], [7.514, 2.88, 22.757], [7.516, 9.571, 21.224], [9.263, 3.209, 20.94], [9.216, 5.888, 18.576], [9.266, 8.455, 20.94], [0.516, 9.57, 21.226], [7.511, 0.438, 22.699], [7.778, 2.319, 15.628], [7.518, 8.426, 17.123], [9.334, 4.47, 17.067], [9.262, 1.734, 22.327], [5.765, 3.208, 20.943], [5.798, 0.366, 18.595], [5.768, 5.737, 20.751], [5.739, 9.411, 17.19], [5.891, 6.965, 16.539], [7.737, 3.214, 17.402], [9.763, 1.839, 17.462], [4.018, 0.435, 22.697], [2.268, 3.205, 20.938], [0.517, 2.878, 22.75], [9.249, 0.346, 18.693], [5.764, 0.485, 20.739], [4.017, 8.13, 22.755], [2.152, 1.96, 17.607], [2.267, 8.455, 20.94], [6.162, 4.519, 16.992], [5.768, 6.984, 22.337], [0.468, 7.066, 14.552], [0.733, 3.353, 17.269], [5.765, 1.731, 22.327], [2.17, 9.628, 12.464], [4.004, 4.671, 19.096], [0.509, 0.438, 22.697], [6.354, 1.093, 14.937], [7.541, 4.5, 19.12], [2.272, 5.951, 18.521], [0.494, 10.007, 19.131], [4.477, 5.182, 15.106], [2.883, 10.022, 16.873], [7.514, 5.688, 22.715], [9.266, 6.985, 22.336], [4.014, 2.877, 22.757], [4.017, 4.322, 21.231], [2.264, 0.482, 20.744], [5.293, 1.579, 16.88], [4.017, 5.687, 22.706], [2.178, 7.324, 16.866], [0.627, 9.668, 15.311], [4.13, 9.206, 13.248], [8.978, 7.079, 16.409], [7.669, 9.13, 12.473], [9.592, 0.696, 15.364], [3.702, 7.812, 14.88], [0.81, 6.143, 12.753], [4.226, 4.03, 13.568], [4.556, 0.176, 14.794], [2.632, 6.005, 15.231], [9.654, 5.096, 12.961], [9.056, 5.843, 14.764], [2.006, 4.824, 16.833], [2.257, 0.238, 18.745], [0.59, 9.002, 13.437], [7.191, 5.466, 14.699], [7.551, 10.095, 15.311]]}, "structure_after_r2SCAN": {"cell_angstrom": [10.5, 10.5, 28.0], "elements": "O O Si O O O O Si O O O Si O O O Si O Si Si O O O O O O O Si O Si Si O O O Si O O Si O Si O Si O O O O Si O O Si O Si O O O O Si O O Si O O Si Si O O Si Si O Si Si O O O Hf O Hf O Hf Hf Hf Hf Hf O O O O O Hf O O O O O O O Hf O Hf O Hf O Hf O O Hf O Hf O Hf O O O Hf O O O O Hf O O O O O Hf O Hf Hf O O O Hf O Hf O O O O Hf O Hf O O O O O Y O O Y O Mg Mg O Mg O Mg O Mg Mg O O", "tags": "01110110011110011111010011011001010100000110011000001100011110110000110111122212122222121112121122212221112212111122212212121121121111112222212111111111111111111", "positions_angstrom": [[8.967, 6.445, 8.284], [9.854, 10.598, 13.112], [1.735, 3.266, 13.876], [5.035, 6.803, 9.796], [9.405, 0.626, 8.17], [2.085, 4.836, 13.541], [9.241, 5.06, 10.407], [9.169, 3.607, 6.415], [5.308, 5.463, 5.456], [5.697, 2.727, 13.422], [7.555, 1.303, 12.879], [6.842, 8.576, 11.243], [3.236, 7.492, 11.578], [7.286, 8.563, 8.048], [1.901, 3.538, 7.697], [0.76, 2.22, 11.14], [8.638, 0.325, 10.698], [2.025, 4.318, 9.078], [9.769, 10.495, 9.597], [2.682, 9.394, 9.753], [4.008, 9.13, 7.537], [3.585, 4.746, 9.27], [6.119, 5.39, 7.889], [0.86, 5.498, 8.957], [1.503, 2.271, 12.592], [4.567, 0.481, 11.792], [3.455, 10.267, 8.532], [7.563, 3.91, 12.049], [2.141, 8.672, 11.138], [6.698, 5.622, 6.337], [3.082, 10.198, 5.375], [0.558, 0.804, 10.299], [2.336, 0.606, 7.708], [8.511, 0.098, 12.283], [7.866, 4.524, 5.99], [9.794, 2.809, 11.499], [9.377, 0.523, 6.543], [7.292, 7.122, 5.981], [1.704, 3.716, 6.094], [3.676, 7.601, 5.241], [1.979, 0.696, 6.113], [0.756, 7.906, 11.527], [5.657, 7.805, 12.06], [3.804, 6.419, 7.421], [4.608, 0.813, 9.055], [6.135, 5.824, 15.498], [6.26, 9.758, 10.311], [8.884, 2.026, 6.091], [8.414, 7.812, 8.958], [9.402, 3.874, 8.0], [4.685, 5.792, 8.612], [0.396, 0.261, 5.966], [1.595, 3.295, 10.251], [3.159, 2.768, 14.514], [2.661, 4.949, 5.531], [9.754, 5.168, 8.905], [0.123, 4.007, 5.733], [0.622, 2.987, 15.041], [6.695, 2.576, 12.168], [4.662, 5.245, 11.971], [7.715, 7.535, 10.39], [7.172, 8.71, 6.414], [9.108, 4.263, 11.8], [6.274, 2.04, 10.699], [8.358, 9.813, 6.045], [4.127, 9.036, 5.92], [3.829, 6.07, 5.838], [2.122, 2.226, 5.538], [4.638, 6.67, 11.37], [5.405, 0.658, 10.478], [5.762, 9.239, 5.748], [9.669, 8.878, 9.272], [0.545, 7.3, 18.34], [3.576, 1.498, 16.025], [7.612, 1.989, 18.462], [4.216, 9.919, 21.066], [0.715, 6.038, 22.546], [2.463, 2.083, 22.169], [4.176, 8.638, 16.624], [7.712, 4.675, 21.076], [5.865, 6.088, 18.465], [2.465, 7.335, 22.174], [9.454, 6.085, 20.594], [7.716, 8.483, 22.6], [9.452, 0.835, 20.582], [0.714, 8.481, 22.596], [4.281, 7.399, 18.304], [0.714, 4.672, 21.071], [7.661, 7.352, 18.503], [9.489, 9.822, 17.012], [7.689, 9.994, 18.862], [5.967, 8.805, 20.785], [4.254, 10.386, 19.013], [2.463, 6.084, 20.59], [0.75, 4.734, 18.885], [0.511, 8.324, 16.335], [7.712, 3.23, 22.598], [7.714, 9.921, 21.066], [9.461, 3.559, 20.782], [9.383, 6.213, 18.398], [9.463, 8.805, 20.782], [0.713, 9.92, 21.067], [7.708, 0.788, 22.54], [7.935, 2.535, 15.485], [7.696, 8.746, 16.992], [9.54, 4.788, 16.813], [9.46, 2.084, 22.168], [5.962, 3.558, 20.784], [5.983, 0.68, 18.455], [5.965, 6.087, 20.592], [5.913, 9.702, 17.074], [6.068, 7.248, 16.395], [7.958, 3.502, 17.23], [9.926, 2.171, 17.34], [4.216, 0.785, 22.539], [2.466, 3.556, 20.779], [0.714, 3.228, 22.591], [9.432, 0.655, 18.546], [5.961, 0.836, 20.58], [4.214, 8.48, 22.596], [2.33, 2.245, 17.474], [2.464, 8.805, 20.782], [6.376, 4.81, 16.84], [5.966, 7.334, 22.178], [0.607, 7.236, 14.506], [0.929, 3.647, 17.131], [5.962, 2.081, 22.169], [2.237, 9.699, 12.398], [4.206, 4.977, 18.936], [0.706, 0.788, 22.539], [6.491, 1.28, 14.876], [7.783, 4.804, 18.941], [2.471, 6.242, 18.382], [0.678, 10.323, 18.972], [4.675, 5.424, 14.963], [2.994, 10.27, 16.768], [7.711, 6.038, 22.556], [9.463, 7.336, 22.178], [4.211, 3.228, 22.598], [4.214, 4.672, 21.073], [2.461, 0.833, 20.586], [5.425, 1.847, 16.742], [4.214, 6.038, 22.548], [2.363, 7.601, 16.757], [0.802, 9.9, 15.178], [4.211, 9.388, 13.166], [9.168, 7.345, 16.39], [7.697, 9.206, 12.471], [9.768, 0.942, 15.234], [3.857, 8.016, 14.787], [0.871, 6.26, 12.709], [4.365, 4.184, 13.511], [4.702, 0.316, 14.737], [2.822, 6.247, 15.108], [9.79, 5.129, 12.968], [9.285, 5.93, 14.84], [2.211, 5.097, 16.686], [2.436, 0.546, 18.61], [0.645, 9.121, 13.367], [7.402, 5.783, 14.578], [7.729, 10.302, 15.221]]}, "run_times": ["melt and quench of 2 cells with the learned potential PET-MAD, 64 runs (161 atoms): 2,203 to 5,291 s each on 4 vCPUs (AMD EPYC, Intel Xeon).", "r²SCAN relaxation, 128 runs (161 atoms): 107 to 1,640 s each on 16 vCPUs (AMD EPYC, Intel Xeon).", "HSE06 single point, 4 runs (161 atoms): 355 to 599 s each on 16 vCPUs (AMD EPYC)."]}